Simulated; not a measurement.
{"formula": "NbRh2Au", "space_group": "P4/mmm", "property": "relaxed structure and formation energy", "method": {"name": "r²SCAN", "program": "our DFT code", "known_error": "On alloys and other crystals with few anions or none in our tests, it missed measured formation enthalpies by 0.05 eV per atom and volumes by 1.5% on average. Its competing phases and elements may have used any of our builds. Put on one zero, their energies agreed within 0.13 meV per atom in nine of ten, but about one magnetic run in fifty ended in another state."}, "notes": ["A learned potential took the relaxation's first steps, and DFT finished it. No distortion of lower symmetry was looked for, except any that an order of spins or orbitals brings, so the crystal may be unstable against one.", "The values with spin–orbit coupling rest on a further run, with no atom moved. All the others leave it out. In our tests on six compounds, our DFT code and VASP differed by 0.01 eV per atom on average in the coupling's effect on the formation energy.", "The hull is built from a list of measured and predicted phases of these elements, in the same method. Most of those were relaxed by a learned potential and then loosely by DFT, which in a few left the potential's cell as it was.", "In our tests the cohesive energies of 22 transition metals missed by 0.4 eV per atom on average, and a compound carries its elements' errors in proportion.", "The states at the Fermi level are averaged over about 0.1 eV.", "The formation energy is relative to bcc Nb, fcc Rh and fcc Au.", "Our list of phases has no other structure of this formula, so none was compared."], "values": {"formation_energy_eV_per_atom": -0.382, "energy_above_hull_meV_per_atom": 48, "cohesive_energy_eV_per_atom": 5.57, "band_gap_eV": 0.0, "states_at_fermi_level_per_eV_per_atom": 0.28, "unenhanced_sommerfeld_coefficient_mJ_per_K2_per_mol_of_atoms": 0.67, "density_g_per_cm3": 13.43, "volume_Å3_per_atom": 15.32, "magnetic_order": "none", "formation_energy_with_spin_orbit_eV_per_atom": -0.403, "band_gap_with_spin_orbit_eV": 0.0, "states_at_fermi_level_with_spin_orbit_per_eV_per_atom": 0.27, "dimensions_of_bonding": 3, "is_polar": false, "nearest_neighbours_Å": {"Nb–Rh": 2.75, "Rh–Au": 2.75}, "neighbours": {"Nb": "8 Rh at 2.75 Å and 4 Au at 2.86 Å [cuboctahedron]", "Rh": "4 Nb at 2.75 Å, 4 Au at 2.75 Å and 4 Rh at 2.86 Å [cuboctahedron]", "Au": "8 Rh at 2.75 Å and 4 Nb at 2.86 Å [cuboctahedron]"}, "shortest_distances_of_other_pairs_Å": {"Nb–Nb": 3.73, "Au–Au": 3.73}, "lowest_mixture_of_other_formulas": [{"formula": "NbRh3", "space_group": "P6_3/mmc", "share_of_atoms": 0.667, "formation_energy_eV_per_atom": -0.582, "structure_is_from": "the Materials Project"}, {"formula": "NbAu2", "space_group": "P6/mmm", "share_of_atoms": 0.25, "formation_energy_eV_per_atom": -0.168, "structure_is_from": "the Materials Project"}, {"formula": "Au", "share_of_atoms": 0.083}], "energy_above_that_mixture_meV_per_atom": 48}, "structure": {"cell": {"a": 4.051, "c": 3.734}, "sites": [["Nb", "1a", 0, 0, 0], ["Rh", "2e", 0, 0.5, 0.5], ["Au", "1c", 0.5, 0.5, 0]], "relaxed_in": "r²SCAN", "before_relaxation": {"source": "a calculated one from the Alexandria database", "space_group": "P4/mmm", "cell": {"a": 4.08, "c": 3.788}, "sites": [["Nb", "1a", 0, 0, 0], ["Rh", "2e", 0, 0.5, 0.5], ["Au", "1c", 0.5, 0.5, 0]]}}, "notes_on_the_results": {"notes": ["No lower state came from starting with parallel or opposed spins."]}, "run_times": {"relaxation_and_ground_state": ["The learned potential PET-MAD, first guess at the structure, which DFT may not use (4 atoms): 15 s on 4 vCPUs (Intel Xeon).", "Our DFT code, r²SCAN single point, 13 runs: from 5 s (4 atoms, 500 k-points, light settings) to 24 s (8 atoms, 250 k-points, spin-polarised, light settings) on 4 vCPUs (Intel Xeon), summing to 2.5 min.", "Our DFT code, r²SCAN relaxation (4 atoms, 588 k-points, 5 steps): 11 s on 4 vCPUs (Intel Xeon).", "Our DFT code, r²SCAN relaxation (4 atoms, 3,328 k-points, 5 steps): 5 s on 16 vCPUs (AMD EPYC).", "Our DFT code, r²SCAN single point with band energies (4 atoms, 686 k-points, bands at 295 k-points): 6 s on 4 vCPUs (Intel Xeon).", "Our DFT code, r²SCAN single point with density of states (4 atoms, 2,304 k-points): 18 s on 4 vCPUs (Intel Xeon).", "Our DFT code, r²SCAN+SOC single point with density of states (4 atoms, 2,304 k-points): 7 s on 16 vCPUs (AMD EPYC).", "Together these used 17 vCPU-minutes."]}}